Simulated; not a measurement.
{"formula": "LiBeP", "space_group": "P4/nmm", "property": "electronic permittivity and Born charges", "method": {"name": "HSE06 perturbation theory, with the ions held, on the structure from r²SCAN", "program": "dft", "known_error": "In our tests of HSE06 on 19 crystals without moments, the electronic permittivity was typically 2% from the measured one, and at worst 35% too low."}, "notes": ["The indices and the reflectance, at normal incidence, hold well below the gap and above the vibrations, and the polarisability is by Clausius and Mossotti's relation. A single permittivity is a mean over directions, and the single index and the reflectance follow from the mean electronic permittivity. The principal indices are listed lowest first, and the birefringence is their spread.", "Tensors have x along a and y in the plane of a and b, and a Born tensor is that of the atom at its site's listed position, with a row for each direction of the field.", "The structure's stability wasn't tested in HSE06.", "The remaining notes are on the crystal's structure and ground state.", "The gap in r²SCAN is typically 20 to 30% too narrow, by our tests."], "values": {"electronic_permittivity": 7.43, "refractive_index": 2.73, "principal_refractive_indices": [2.53, 2.818, 2.818], "birefringence": 0.288, "reflectance_below_the_gap": 0.215, "electronic_polarisability_Å3_per_formula_unit": 6.36, "electronic_permittivity_tensor": [[7.94, 0, 0], [0, 7.94, 0], [0, 0, 6.4]], "born_charges_e": [{"site": "Li", "mean": 1.26, "tensor": [[1.21, 0, 0], [0, 1.21, 0], [0, 0, 1.36]]}, {"site": "Be", "mean": 1.19, "tensor": [[1.57, 0, 0], [0, 1.57, 0], [0, 0, 0.45]]}, {"site": "P", "mean": -2.45, "tensor": [[-2.78, 0, 0], [0, -2.78, 0], [0, 0, -1.81]]}]}, "structure": {"origin_choice": 2, "cell": {"a": 3.608, "c": 6.003}, "sites": [["Li", "2c", 0.25, 0.25, 0.3535], ["Be", "2a", 0.75, 0.25, 0], ["P", "2c", 0.25, 0.25, 0.783]], "relaxed_in": "r²SCAN", "starting_structure": "a measured one from the Crystallography Open Database"}, "ground_state": {"method": "r²SCAN", "program": "dft", "energy_above_hull_meV_per_atom": 0, "magnetic_order": "none"}, "run_times": {"this_property": ["HSE06 single point (6 atoms, 75 k-points): 6 s on 16 vCPUs (AMD EPYC).", "HSE06 DFPT permittivity and Born charges with their ground state (6 atoms, 75 k-points, 1,152-point k-mesh for the field's response in a reduced basis, 1,568-point k-mesh for the sum of the electric susceptibility, 32-point k-mesh for the exact exchange in that response): 3.6 min on 16 vCPUs (AMD EPYC).", "Together these used 60 vCPU-minutes."]}}